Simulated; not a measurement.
{"formula": "Tl2AgPu3O12", "space_group": "C2/m", "property": "refractive index and optical absorption", "method": {"name": "r²SCAN by independent particles, moved to HSE06's gap, without excitons, local fields, phonons or spin–orbit coupling", "program": "dft", "known_error": "We have no test on magnets, and in our tests on 54 other crystals with direct gaps over 1.2 eV, it missed the refractive index measured below the gap by 3% on average."}, "notes": ["Spin–orbit coupling, which is left out, splits a partly filled f shell, and may change the gap and this spectrum markedly.", "The onsets share the error of HSE06's gap. We have no test on such magnets, and in our tests on four magnetic dioxides of actinides HSE06 missed the measured gap by 0.3 eV on average.", "Coordinates of k are in the reciprocal axes of the conventional cell.", "The remaining notes are on the crystal's structure and ground state.", "A partly filled 5f shell has several states in r²SCAN, and a calculation can end in one that is up to 0.1 eV per atom above the lowest, with another gap and another ranking of the magnetic orders. An order of the 5f electrons can distort a crystal far more here than it really does: in our tests it strained a cubic one by 3.5%.", "r²SCAN puts the filled 5f levels of plutonium too high and the empty ones too low, so the real gap may be much wider than r²SCAN's, as it was by 1.5 to 2 eV in our tests of three dioxides.", "With spin–orbit coupling a gap in r²SCAN is usually too narrow, so it needn't be nearer the real one than the gap without.", "r²SCAN can choose the wrong magnetic order, or give one to a crystal that really has none."], "caution": "Some of these results are doubtful; see the notes after them.", "values": {"refractive_index_at_long_wavelengths": 2.41, "electronic_permittivity": 5.8, "refractive_index_at_589_nm": 2.73, "refractive_index_at_589_nm_by_polarisation": {"at 9° from a": 2.52, "along b": 2.75, "nearly perpendicular to the ab plane": 2.9}, "birefringence_at_long_wavelengths": 0.144, "birefringence_at_589_nm": 0.379, "abbe_number": null, "onset_of_direct_absorption_at_1_per_μm_eV": 2.2, "onset_above_band_gap_eV": 0.39, "onset_of_direct_absorption_at_10_per_μm_eV": 2.7, "direct_absorption_at_589_nm_per_μm": 0.34, "efficiency_of_an_ideal_solar_cell_0.5_μm_thick_by_direct_absorption_percent": 14.8}, "structure": {"cell": {"a": 12.101, "b": 7.864, "c": 7.055, "beta": 116.33}, "sites": [["Tl", "4i", 0.3607, 0, 0.559], ["Ag", "2a", 0, 0, 0], ["Pu", "2c", 0, 0, 0.5], ["Pu", "4e", 0.25, 0.25, 0], ["O", "4i", 0.0937, 0, 0.3528], ["O", "4i", 0.2503, 0, 0.1092], ["O", "8j", 0.1114, 0.1921, 0.6928], ["O", "8j", 0.1358, 0.3033, 0.0854]], "relaxed_in": "r²SCAN", "starting_structure": "a calculated one from the Alexandria database"}, "ground_state": {"method": "r²SCAN", "program": "dft", "energy_above_hull_meV_per_atom": 111, "magnetic_order": "ferrimagnetic", "kind_of_order_is_decided_in_this_method": false}, "notes_on_the_results": {"notes": ["Every transition is moved up by 1.16 eV, which makes the least direct gap 1.94 eV, as in HSE06. The band gap in HSE06 is 1.80 eV, and without a phonon or the flip of a spin nothing is absorbed between the two.", "The transition across r²SCAN's least direct gap, at the zone-boundary point k = (1, 0, −0.5), is forbidden or nearly so: its Kane energy 2|p|²/m is under 0.01 eV. The first transition at that point whose mean Kane energy is 1 eV or more lies 0.95 eV higher.", "Some polarisation reaches 1 per μm at 2.12 eV, and at 2.45 eV all of them do, a spread of 0.33 eV. The first polarisation lies nearly perpendicular to the ab plane and the last at 24° from a, 58° apart.", "Up to 9 eV, the mean ε₂, smoothed by 0.1 eV, has peaks of 5.0 at 3.3 eV, 5.1 at 4.2 eV and 4.5 at 7.9 eV.", "Light of 589 nm lies above the direct gap, so the index there is the real part of a complex one, which we haven't tested and which can change fast with the wavelength. The mean index rises by 0.4210 from 656 to 486 nm, for an Abbe number of 4.1, which doesn't count, since the crystal absorbs at or near those wavelengths.", "Sunlight (AM1.5G) offers 19.5 mA/cm² above the band gap of 1.80 eV, of which a film 500 nm thick on a mirror, with no reflection at its front, absorbs 10.8 by direct transitions. With only the radiative loss of a perfect absorber with that gap, a film's efficiency would be 14.8%. That is as uncertain as the absorption near the edge.", "The shift exceeds the gap that it corrects, so the strength of the absorption near the edge is uncertain. Where that absorption is strong, the index is uncertain too, even at long wavelengths. In a magnet one shift for all transitions is crude, and those within an ion's own shell, which colour many such crystals, are missing. With Tl and Pu, spin–orbit coupling could lower the edge by anything from almost nothing to about 1.2 eV, and no value from this spectrum is corrected for that. If p, d or f levels of Tl and Pu form a band edge, spin–orbit coupling mixes them, which can brighten a weak or forbidden transition, though not one that parity forbids, and can shrink the spread between polarisations. r²SCAN misplaces the f levels of Pu, so the transitions from or to them are unreliable.", "The remaining notes are on the crystal's structure and ground state.", "The crystal's relaxation began in space group R-3m with 18 atoms in the primitive cell, and didn't keep that symmetry.", "The ground state's moments on plutonium are the spins alone, without the orbital moments that spin–orbit coupling brings. The real moments on plutonium, and their order, may be quite different, or they may vanish.", "The magnetic order is undecided, since the lowest states are too close to rank with confidence."]}, "run_times": {"this_property": ["HSE06 single point with band energies, 2 runs (18 atoms, 3×3×3 k-mesh, bands at 5 k-points, spin-polarised): 5.2 to 6.6 min each on 16 vCPUs (Intel Xeon).", "PBEsol+U single point, 2 runs (18 atoms, 2×2×2 k-mesh, spin-polarised): 30 to 46 s each on 4 vCPUs (Intel Xeon).", "PBEsol+U search for the lowest filling of the orbitals (18 atoms, 2×2×2 k-mesh, spin-polarised, light settings): 59 s on 4 vCPUs (Intel Xeon).", "r²SCAN single point with independent-particle optics, 2 runs (18 atoms, 120 k-points, spin-polarised): 82 s (1 k-point for the optics, 61 empty bands) and 12 min (98 empty bands, k·p interpolation between the k-points) on 16 vCPUs (Intel Xeon).", "Together these used 6.9 vCPU-hours."]}}